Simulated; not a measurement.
{"material": "A free film of monoclinic (P2₁/c) Hf0.5Zr0.5O2 with (-101) faces, 16 layers of cations thick, at its crystal's own lattice, bare", "series": ["A free film of monoclinic (P2₁/c) Hf0.5Zr0.5O2 with (-101) faces, at its crystal's own lattice, bare. What changes is the thickness.", "A free film of a compound in the phase monoclinic (P2₁/c) with (-101) faces, 16 layers of cations thick, at its crystal's own lattice, bare. What changes is the compound.", "A free film of Hf0.5Zr0.5O2 with faces that come from the fluorite cube's {110}, 16 layers of cations thick, at its crystal's own lattice, bare. What changes is the phase and its face."], "method": "Plane-wave PAW DFT in VASP 6.6.1, with static nuclei and a 600 eV cutoff, on a neutral periodic film of Hf16Zr16O64 with 14 Å of vacuum and a dipole correction. It was cut from the crystal's r²SCAN+rVV10 structure (indexed on a cell of 5.107, 5.209 and 5.268 Å at 90.0°, 99.2° and 90.0°), with a face of 5.209 × 6.726 Å at 90.0°. Hf and Zr fill alternate planes, which cross the film. Energies are on a 2×1 k-mesh that is shifted off Γ. Levels are on a 2×2 one with Γ, which can miss a band's edge, and so are HSE06's energies, as differences from r²SCAN+rVV10's. One-shot HSE06 is HSE06's energy and levels on r²SCAN+rVV10's orbitals, without self-consistency. There is no vibrational energy, substrate or electrode. The learned potential PET-MAD, with an electrostatic term of ours, relaxed 454 arrangements of a face on 2 cuts between the layers of cations, with the inside held, and then 18 whole films. It also relaxed 10 starts made from the forms that like films take at another thickness or strain, in a smaller cell or in a like compound, or from its own with Hf and Zr exchanged. With steps from PET-MAD, r²SCAN+rVV10 relaxed 2 structures, and this is the lowest that keeps the phase. The others ended +0.03 eV from it. No larger cell was searched, and no other phase unless this film or a like one fell into it. Every atom was free, with no symmetry. The other functionals' values are single points on that structure and on its crystal's. By our own marks, a film keeps its phase if at most a twentieth of its middle layers' bonds break, as few are new, and as vectors they lie within 0.42 Å of the crystal's on average. A bond that moves by over 1.2 Å counts as broken.", "known_errors": ["r²SCAN+rVV10's bare surface energies, as means over Wulff shapes, against 17 measured on oxides, nearly all by calorimetry on powders: 28% off on average (our mark is 25%), and 7 are too large in size; the changes between them are 79% off (mark 50%), and 37 of 49 go the right way. This missed our marks. The measurements disagree too: monoclinic ZrO2 has 3.45 J/m² by its heat of solution (Radha et al., 2009), and 1.93 by that of adsorbing water (Drazin and Castro, 2015).", "r²SCAN+rVV10's shifts of the outer atoms, against 18 from diffraction on TiO2, Al2O3, MgO and ZnO: 64% off on average (our mark is 40%), and 12 are too large in size; 16 of 18 have the right sign. This missed our marks.", "The crystals' ionisation energies in HSE06, one-shot or self-consistent, against 9 from photoemission on oxides and GaN: 7% off on average (our mark is 10%), and 3 are too large in size; the changes between them are 71% off (mark 50%), and 24 of 27 go the right way. This missed our marks.", "A search with twice the effort, from another seed, found a lower form, by over 0.02 J/m², in 0 of 40 bare films that keep their phase. The largest gain was 0.00 J/m², or 0% of their mean surface energy.", "The records give the forms so found, but a film with no such start may have missed as much.", "In PBEsol, Quantum ESPRESSO's energies for each area differ from VASP's by 1.1% on average, in 82 of our bare films.", "On average over the 306 of our bare Hf0.5Zr0.5O2 films that had both, one-shot HSE06 differs from self-consistent HSE06 by 0.2% in the energy for each area, +0.05 eV (+0.6%) in the ionisation energy and +0.13 eV (+2.4%) in the gap."], "thickness_at_the_crystal's_density_nm": 3.16, "r²SCAN+rVV10_phase": "Of the 106 bonds that its middle has as cut, it has broken 0, and it has made 0 new. As vectors they lie 0.01 Å from the crystal's. The coordination there is 6.8. So it keeps its phase.", "energies": {"about": "The film's energy over that of its crystal, for the area of its two faces, so it's their mean.", "surface_energy_J_per_m2": {"r²SCAN+rVV10": 1.745, "r²SCAN": 1.522, "PBEsol": 1.415, "LDA": 1.627, "one-shot HSE06": 1.398, "spread_as_percent_of_the_main_value": 20}, "the_compound's_usual_phase": "monoclinic (P2₁/c)", "the_film's_energy_over_that_phase's_crystal_meV_per_cation": {"r²SCAN+rVV10": 238.4, "r²SCAN": 208.0, "PBEsol": 193.4, "LDA": 222.4, "one-shot HSE06": 191.1}}, "r²SCAN+rVV10_stress": {"about": "The film's stress beyond its crystal's, as the mean of its two faces. It's positive where a face would shrink, and x is along the cell's first axis.", "surface_stress_N_per_m": {"xx": -2.32, "yy": 4.98, "xy": -0.02}}, "levels_eV": {"the_top's_vacuum_over_the_bottom's": {"r²SCAN+rVV10": 0.0, "r²SCAN": 0.0, "PBEsol": 0.0, "LDA": 0.0}, "about_the_edges": "Against the vacuum beside each face. The film's own edges are its last filled and first empty levels, wherever in the film they lie. The crystal's edges are those of the bulk, placed by the mean potential at the middle layers' cations, so they leave out surface states and confinement.", "the_film's_own_edges": {"r²SCAN+rVV10": {"top": {"ionisation_energy": 6.89, "electron_affinity": 2.59}, "bottom": {"ionisation_energy": 6.89, "electron_affinity": 2.59}, "gap": 4.3}, "one-shot HSE06": {"top": {"ionisation_energy": 7.63, "electron_affinity": 2.14}, "bottom": {"ionisation_energy": 7.63, "electron_affinity": 2.14}, "gap": 5.49}}, "the_crystal's_edges": {"r²SCAN+rVV10": {"top": {"ionisation_energy": 6.88, "electron_affinity": 2.62}, "bottom": {"ionisation_energy": 6.89, "electron_affinity": 2.62}, "gap": 4.27}, "one-shot HSE06": {"top": {"ionisation_energy": 7.62, "electron_affinity": 2.17}, "bottom": {"ionisation_energy": 7.62, "electron_affinity": 2.17}, "gap": 5.45}}}, "r²SCAN+rVV10_structure": {"about": "Coordinations are Hoppe's effective ones, with their weighted bond lengths. An anion's charge is Bader's, with its hydrogens'. A face's anions are those down to 1.2 Å under its outer layer of cations.", "space_group_within_0.05_A": "P2_1", "its_cut_leaves_two_like_faces": true, "the_crystal": {"coordination": 6.7, "bond_A": 2.134, "bader_charge_e": 2.66, "anions": ["4 O on 3 cations at 2.09 Å, -1.31 e", "4 O on 4 cations at 2.20 Å, -1.36 e"]}, "layers_of_cations_from_the_top": {"coordination": [4.9, 6.8, 6.7, 6.8, 6.8, 6.8, 6.8, 6.8, 6.8, 6.8, 6.8, 6.8, 6.8, 6.7, 6.8, 4.9], "bond_A": [2.063, 2.131, 2.14, 2.135, 2.134, 2.135, 2.135, 2.135, 2.134, 2.135, 2.135, 2.135, 2.135, 2.139, 2.131, 2.065], "bader_charge_e": [2.59, 2.66, 2.66, 2.67, 2.66, 2.66, 2.66, 2.66, 2.66, 2.66, 2.66, 2.66, 2.67, 2.66, 2.66, 2.59]}, "spacings_between_them_A": [1.785, 1.936, 1.999, 1.955, 1.975, 1.973, 1.978, 1.972, 1.978, 1.973, 1.975, 1.956, 1.999, 1.94, 1.789], "their_changes_from_the_crystal's_percent": [-9.7, -1.8, 1.1, -0.8, -0.2, 0.1, 0.0, 0.1, 0.0, 0.1, -0.1, -0.8, 1.0, -1.6, -9.5], "each_face's_anions_and_any_foreign_ones_inside": {"top": ["1 O on 2 cations at 2.01 Å, -1.27 e", "3 O on 3 cations at 2.11 Å, -1.31 e"], "bottom": ["1 O on 2 cations at 2.01 Å, -1.27 e", "3 O on 3 cations at 2.11 Å, -1.31 e"]}, "cell_A": [[5.209, 0.0, 0.0], [0.0, 6.726, 0.0], [0.0, 0.0, 45.5]], "fractional_positions": {"O": "0.5189 0.5072 0.8458; 0.7354 0.0564 0.8271; 0.2667 0.0024 0.8217; 0.8742 0.7250 0.8043; 0.3829 0.6036 0.7932; 0.7673 0.3199 0.7852; 0.2417 0.2605 0.7794; 0.6335 0.9934 0.7622; 0.1226 0.8401 0.7575; 0.7402 0.5722 0.7412; 0.2600 0.5037 0.7342; 0.3491 0.0941 0.7172; 0.8466 0.2462 0.7170; 0.7550 0.8357 0.6983; 0.2382 0.7680 0.6921; 0.1449 0.3455 0.6738; 0.6464 0.5093 0.6732; 0.7396 0.0914 0.6553; 0.2572 0.0216 0.6491; 0.3383 0.6089 0.6313; 0.8385 0.7653 0.6295; 0.7560 0.3531 0.6115; 0.2386 0.2831 0.6055; 0.1494 0.8641 0.5877; 0.6498 0.0282 0.5862; 0.7391 0.6096 0.5683; 0.2566 0.5395 0.5625; 0.3372 0.1268 0.5447; 0.8372 0.2838 0.5424; 0.7565 0.8714 0.5246; 0.2393 0.8011 0.5188; 0.1509 0.3823 0.5010; 0.6510 0.5467 0.4992; 0.7394 0.1280 0.4815; 0.2567 0.0577 0.4756; 0.3374 0.6453 0.4578; 0.8376 0.8025 0.4556; 0.7570 0.3898 0.4378; 0.2397 0.3196 0.4319; 0.1503 0.9011 0.4140; 0.6502 0.0653 0.4125; 0.7391 0.6464 0.3948; 0.2566 0.5763 0.3888; 0.3389 0.1642 0.3708; 0.8389 0.3207 0.3689; 0.7578 0.9079 0.3512; 0.2403 0.8381 0.3450; 0.1473 0.4202 0.3271; 0.6461 0.5838 0.3264; 0.7391 0.1616 0.3081; 0.2560 0.0939 0.3019; 0.3469 0.6832 0.2833; 0.8495 0.8357 0.2830; 0.7608 0.4260 0.2659; 0.2411 0.3574 0.2589; 0.6251 0.0902 0.2425; 0.1354 0.9363 0.2382; 0.7424 0.6701 0.2208; 0.2678 0.6100 0.2149; 0.8820 0.3282 0.2065; 0.3731 0.2048 0.1960; 0.7672 0.9276 0.1784; 0.2359 0.8735 0.1731; 0.0213 0.4230 0.1542", "Hf": "0.5335 0.7678 0.8239; 0.0391 0.5458 0.7734; 0.5394 0.2808 0.7443; 0.0386 0.0564 0.6895; 0.5371 0.7999 0.6581; 0.0383 0.5752 0.6027; 0.5383 0.3175 0.5712; 0.0386 0.0932 0.5159; 0.5388 0.8359 0.4844; 0.0387 0.6118 0.4291; 0.5389 0.3544 0.3975; 0.0378 0.1297 0.3422; 0.5393 0.8730 0.3107; 0.0403 0.6491 0.2559; 0.5400 0.3844 0.2268; 0.0342 0.1621 0.1761", "Zr": "0.4870 0.2792 0.8176; 0.9741 0.0262 0.7896; 0.4568 0.8023 0.7336; 0.9577 0.5419 0.7005; 0.4557 0.3160 0.6460; 0.9558 0.0581 0.6146; 0.4555 0.8344 0.5594; 0.9557 0.5763 0.5277; 0.4560 0.3526 0.4725; 0.9560 0.0948 0.4409; 0.4563 0.8714 0.3857; 0.9562 0.6136 0.3542; 0.4584 0.3874 0.2997; 0.9576 0.1274 0.2666; 0.4745 0.9039 0.2105; 0.9873 0.6503 0.1826"}}, "run_times": ["a crystal's r²SCAN+rVV10 relaxation in VASP, with steps from PET-MAD (12 atoms): 255 s on 16 vCPUs (AMD EPYC).", "a search of the faces with the learned potential PET-MAD, 2 runs (96 atoms): 197 to 575 s each on 16 vCPUs (AMD EPYC, Intel Xeon).", "a film's r²SCAN+rVV10 relaxation in VASP, with steps from PET-MAD, 3 runs (96 atoms): 1,786 to 2,312 s each on 32 vCPUs (AMD EPYC, Intel Xeon).", "relaxations with the learned potential PET-MAD (96 atoms): 99 s on 8 vCPUs (AMD EPYC).", "a film's single points in VASP, in r²SCAN+rVV10, r²SCAN, PBEsol and the LDA, with Bader's charges by critic2 (96 atoms): 1,344 s on 32 vCPUs (Intel Xeon).", "a film's one-shot HSE06 single point in VASP, after one in r²SCAN+rVV10 (96 atoms): 1,780 s on 32 vCPUs (AMD EPYC).", "a crystal's single points in VASP, in r²SCAN+rVV10, r²SCAN, PBEsol and the LDA, with Bader's charges by critic2 (12 atoms): 119 s on 8 vCPUs (Intel Xeon).", "a crystal's one-shot HSE06 single point in VASP, after one in r²SCAN+rVV10, 2 runs (12 atoms): 100 to 210 s each on 8 vCPUs (AMD EPYC, Intel Xeon).", "a crystal's single points in VASP, in r²SCAN+rVV10, r²SCAN, PBEsol and the LDA, with Bader's charges by critic2 (12 atoms): 322 s on 16 vCPUs (AMD EPYC)."]}